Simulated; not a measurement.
{"material": "amorphous SiO₂/largely crystalline HfO₂ with an oxide layer of 50% P and 50% Y", "family": "dipole layers between amorphous silica and largely crystalline hafnia", "design": {"dopant": "P", "codopant": "Y", "share": 50}, "added_cations_1e14_per_cm2": {"P": 3.63, "Y": 3.63}, "method": "Learned potentials made this structure. NEP89 quenched the two films, and PET-MAD relaxed them, and then, with every mass set to 25 u, melted the middle of the stack at 5000 K, held it at 3200 K for 4.5 ps, cooled it to 1400 K in 9 ps and then to 100 K, and relaxed it. r²SCAN at 500 eV (PAW, Γ point, dipole correction) then relaxed it for up to 12 steps, towards 0.12 eV/Å. Atoms tagged 0 stayed where the potentials put them, and those tagged 2 moved as one body. A threshold shift is the vacuum step of a blank, which is the same stack with a layer of HfO₂, less this stack's. In trials with P alone, no chain of bonds joined the silica to the hafnia in 3 of 16 cells. The shift of such a cell is that of two separate faces with the oxide between them, and not of a bonded gate stack.", "check_against_measurements": "This method missed its check: for six elements, differences between mean shifts were 0.32 V off, where 0.25 was allowed and predicting no change gives 0.44. That supports a large change's direction, and not its size. The other quantities are unchecked. No measured shift was compared for P. Measured with Y alone, in other stacks: −0.14 V for 0.1 nm of its oxide, and −0.22 V for 0.7 nm (Zheng et al., IEEE Transactions on Electron Devices, 2022).", "limits": "There is no silicon channel, gate metal or fixed charge, and the layer was put at the interface by hand. The potentials have no explicit long-range electrostatics. PET-MAD's energies favour large dipoles more than r²SCAN's do, so it probably exaggerates differences between layers. The slab's free faces can set its gap.", "note": "This is one small glass. Its step scatters by about 0.8 V from glass to glass, so only the mean of many is a prediction. A state's shares are as the DFT code divides it among the atoms, and another division would give other shares.", "caution": "Some of these results are doubtful; see the notes after them.", "zero_of_the_shifts": "The blank only adds HfO₂ to HfO₂, which should shift nothing, yet its vacuum step lies 0.26 ± 0.05 V from that of the stack with no layer, for an unknown cause. So the zero of these shifts is unsure by about that much, and those from the blank were mostly more negative than the measured ones.", "threshold_shift_of_all_cells_V": {"mean": -0.352, "standard_error": 0.103, "cells": 126, "mean_from_the_stack_with_no_layer": -0.091}, "r2SCAN": {"vacuum_step_hafnia_less_silica_eV": -0.166, "slab_gap_eV": 3.931, "highest_filled_state_shares": {"O": 0.96, "Si": 0.0, "Hf": 0.04, "P": 0.0, "Y": 0.0}, "lowest_empty_state_shares": {"O": 0.53, "Si": 0.05, "Hf": 0.35, "P": 0.01, "Y": 0.05}, "threshold_shift_V": -1.335, "largest_force_left_eV_per_angstrom": 0.098, "dopants": {"P": {"effective_coordination_number": 3.92, "oxygen_bond_angstrom": 1.542, "share_of_its_oxygens_on_Si": 0.25, "share_of_its_oxygens_on_Hf": 0.44}, "Y": {"effective_coordination_number": 5.25, "oxygen_bond_angstrom": 2.251, "share_of_its_oxygens_on_Si": 0.23, "share_of_its_oxygens_on_Hf": 0.64}}, "Si_O_Si_bridges": 43, "oxygens_on_one_Si": 10, "O_O_bonds": 0}, "structure_from_the_learned_potentials": {"cell_angstrom": [10.5, 10.5, 30.0], "elements": "O Si O O O O Si O O O Si O O O Si O O Si O Si O Si O O O Si O Si Si O Si Si O O O O Si O O O O O Si O O O O O Si Si Si Si O O O O O O O O Si O O Si Si Si O O Si O Si O O Hf O Hf Hf Hf Hf O Hf O Hf Hf O O Hf O Hf O Hf O Hf O O Hf O O O Hf O Hf O O O O O O O O O O Hf O O O O O O O O O O O Hf Hf Hf O Hf O O Hf O O O O Hf O Hf O Hf O O O O P O O P P Y O O O Y Y O P O O O O O O Y O O O", "tags": "010100001001101001000101011101000010001111011110110101011011111010010011112211221221121212112222111112212221122121222111122212211112121112222121111111111111111111111111", "positions_angstrom": [[2.121, 7.28, 5.36], [6.583, 8.693, 10.028], [10.264, 1.556, 8.095], [9.041, 5.542, 11.377], [2.691, 8.242, 7.85], [8.355, 8.876, 6.915], [4.831, 10.38, 6.244], [0.05, 10.174, 6.135], [3.326, 4.725, 13.55], [6.27, 8.581, 8.483], [0.687, 0.964, 6.872], [7.739, 9.857, 10.269], [1.563, 2.527, 9.9], [10.127, 7.461, 5.732], [1.984, 8.03, 11.644], [0.096, 8.623, 8.147], [5.405, 4.219, 6.51], [4.83, 4.789, 10.17], [1.073, 3.748, 7.7], [0.381, 2.865, 8.855], [3.674, 9.359, 5.666], [8.592, 1.675, 12.593], [3.021, 3.514, 5.837], [7.146, 7.286, 10.607], [0.8, 4.905, 5.376], [8.404, 7.018, 11.597], [0.891, 8.144, 12.813], [3.515, 3.129, 13.493], [0.868, 6.426, 5.944], [3.215, 4.604, 10.136], [1.425, 3.586, 6.125], [3.498, 0.993, 8.467], [4.831, 1.484, 5.77], [4.603, 10.494, 7.836], [7.206, 2.034, 11.891], [6.742, 6.724, 6.753], [9.913, 8.779, 6.685], [4.023, 2.496, 8.069], [3.43, 0.645, 9.992], [0.959, 4.516, 11.489], [5.412, 3.275, 10.547], [9.566, 2.904, 12.213], [6.857, 8.356, 6.997], [5.117, 5.569, 11.617], [3.056, 6.932, 12.175], [8.319, 1.588, 14.208], [9.727, 3.659, 9.683], [1.055, 6.288, 7.563], [4.104, 5.975, 12.853], [9.89, 4.174, 11.217], [1.317, 7.613, 8.453], [9.197, 1.111, 15.551], [0.813, 2.128, 5.722], [8.922, 2.402, 16.5], [2.126, 0.716, 7.614], [3.012, 2.19, 14.669], [2.874, 2.721, 12.065], [6.137, 9.443, 6.001], [5.177, 2.918, 13.294], [1.538, 7.581, 10.102], [4.091, 10.206, 11.107], [0.151, 0.526, 15.069], [4.814, 6.636, 14.212], [5.452, 5.758, 7.124], [5.633, 2.27, 11.812], [3.242, 7.932, 6.332], [4.287, 6.706, 6.517], [5.198, 9.092, 10.73], [4.372, 2.923, 6.526], [5.309, 5.519, 8.73], [2.184, 3.618, 10.905], [0.576, 5.7, 17.909], [4.173, 6.828, 16.756], [8.164, 6.354, 14.882], [2.639, 3.585, 22.619], [4.39, 4.999, 23.104], [2.162, 0.961, 15.996], [2.563, 3.795, 20.515], [4.389, 10.247, 23.118], [6.144, 6.111, 22.824], [7.562, 0.955, 18.245], [9.638, 3.582, 22.623], [0.889, 4.997, 23.104], [2.532, 8.562, 20.553], [8.32, 0.03, 16.383], [2.639, 0.859, 22.822], [9.735, 9.311, 20.479], [4.388, 8.873, 24.59], [1.881, 0.975, 19.221], [7.885, 3.624, 24.577], [2.363, 8.05, 17.356], [4.268, 9.667, 20.931], [9.64, 2.331, 24.206], [2.639, 8.833, 22.634], [4.386, 3.627, 24.575], [0.89, 10.245, 23.118], [1.599, 6.69, 15.805], [5.812, 7.397, 19.778], [9.878, 5.563, 15.665], [4.69, 5.881, 19.273], [8.949, 7.857, 19.294], [7.891, 4.997, 23.108], [0.889, 6.431, 24.635], [2.515, 9.538, 18.743], [4.39, 1.188, 24.635], [6.136, 3.587, 22.62], [6.137, 8.835, 22.635], [0.994, 2.748, 19.635], [6.218, 4.203, 19.12], [0.89, 1.187, 24.636], [0.892, 3.626, 24.575], [9.453, 10.471, 18.811], [2.64, 7.578, 24.214], [3.624, 4.104, 18.715], [7.895, 6.431, 24.638], [9.639, 0.854, 22.827], [6.142, 0.86, 22.824], [3.03, 7.093, 19.159], [1.063, 5.003, 20.983], [8.03, 7.197, 13.13], [8.184, 2.623, 19.429], [9.641, 6.109, 22.82], [9.638, 8.831, 22.633], [4.389, 6.432, 24.634], [6.121, 9.317, 20.234], [7.888, 10.245, 23.12], [6.14, 2.335, 24.205], [5.119, 4.669, 15.835], [4.771, 2.361, 18.598], [2.466, 9.482, 15.826], [3.405, 1.908, 20.146], [2.64, 2.336, 24.204], [5.934, 0.929, 19.48], [2.638, 6.112, 22.819], [0.892, 1.358, 17.45], [0.446, 8.544, 17.303], [8.928, 8.836, 17.506], [7.89, 1.186, 24.64], [9.641, 7.578, 24.214], [0.89, 8.873, 24.59], [6.141, 7.58, 24.215], [4.161, 5.123, 20.98], [7.885, 8.871, 24.591], [7.885, 9.94, 21.017], [10.304, 10.419, 10.18], [0.745, 5.519, 16.362], [3.41, 1.329, 17.552], [4.929, 0.82, 11.944], [9.198, 9.816, 10.896], [5.112, 6.185, 15.715], [10.374, 3.3, 17.851], [7.656, 4.568, 14.367], [9.022, 8.098, 15.619], [7.04, 9.476, 18.326], [0.488, 8.668, 14.809], [6.61, 3.076, 15.22], [6.519, 6.754, 16.002], [7.727, 4.101, 19.495], [1.094, 10.305, 20.826], [1.274, 4.1, 16.217], [6.224, 2.083, 17.163], [2.84, 9.436, 11.739], [8.992, 0.112, 12.275], [0.671, 7.795, 20.609], [9.979, 6.042, 19.986], [8.648, 4.798, 18.46], [8.041, 4.865, 20.791], [9.384, 8.296, 11.214]]}, "structure_after_r2SCAN": {"cell_angstrom": [10.5, 10.5, 30.0], "elements": "O Si O O O O Si O O O Si O O O Si O O Si O Si O Si O O O Si O Si Si O Si Si O O O O Si O O O O O Si O O O O O Si Si Si Si O O O O O O O O Si O O Si Si Si O O Si O Si O O Hf O Hf Hf Hf Hf O Hf O Hf Hf O O Hf O Hf O Hf O Hf O O Hf O O O Hf O Hf O O O O O O O O O O Hf O O O O O O O O O O O Hf Hf Hf O Hf O O Hf O O O O Hf O Hf O Hf O O O O P O O P P Y O O O Y Y O P O O O O O O Y O O O", "tags": "010100001001101001000101011101000010001111011110110101011011111010010011112211221221121212112222111112212221122121222111122212211112121112222121111111111111111111111111", "positions_angstrom": [[2.121, 7.28, 5.36], [6.585, 8.76, 10.022], [10.264, 1.556, 8.095], [9.033, 5.613, 11.301], [2.691, 8.242, 7.85], [8.355, 8.876, 6.915], [4.831, 10.38, 6.244], [0.05, 10.174, 6.135], [3.4, 4.871, 13.542], [6.27, 8.581, 8.483], [0.687, 0.964, 6.872], [7.757, 9.918, 10.208], [1.546, 2.568, 9.926], [10.127, 7.461, 5.732], [1.997, 8.087, 11.621], [0.096, 8.623, 8.147], [5.405, 4.219, 6.51], [4.836, 4.825, 10.164], [1.073, 3.748, 7.7], [0.381, 2.865, 8.855], [3.674, 9.359, 5.666], [8.642, 1.725, 12.485], [3.021, 3.514, 5.837], [7.138, 7.362, 10.615], [0.8, 4.905, 5.376], [8.442, 7.102, 11.542], [0.881, 8.195, 12.754], [3.606, 3.287, 13.453], [0.868, 6.426, 5.944], [3.222, 4.657, 10.102], [1.425, 3.586, 6.125], [3.498, 0.993, 8.467], [4.831, 1.484, 5.77], [4.603, 10.494, 7.836], [7.233, 2.038, 11.806], [6.742, 6.724, 6.753], [9.913, 8.779, 6.685], [4.023, 2.496, 8.069], [3.443, 0.706, 9.998], [0.957, 4.622, 11.422], [5.427, 3.313, 10.503], [9.598, 2.955, 12.082], [6.857, 8.356, 6.997], [5.151, 5.623, 11.586], [3.12, 7.035, 12.123], [8.441, 1.741, 14.096], [9.729, 3.731, 9.608], [1.055, 6.288, 7.563], [4.173, 6.104, 12.826], [9.898, 4.259, 11.137], [1.317, 7.613, 8.453], [9.39, 1.393, 15.435], [0.813, 2.128, 5.722], [9.192, 2.748, 16.287], [2.126, 0.716, 7.614], [3.161, 2.34, 14.628], [2.904, 2.857, 12.06], [6.137, 9.443, 6.001], [5.262, 3.066, 13.214], [1.552, 7.609, 10.088], [4.094, 10.283, 11.131], [0.327, 0.761, 14.988], [4.911, 6.812, 14.144], [5.452, 5.758, 7.124], [5.665, 2.328, 11.774], [3.242, 7.932, 6.332], [4.287, 6.706, 6.517], [5.218, 9.195, 10.728], [4.372, 2.923, 6.526], [5.309, 5.519, 8.73], [2.182, 3.699, 10.886], [0.908, 6.103, 17.717], [4.372, 6.999, 16.721], [8.357, 6.589, 14.834], [2.856, 4.146, 22.424], [4.607, 5.56, 22.91], [2.356, 1.154, 15.975], [2.799, 4.299, 20.336], [4.606, 10.807, 22.923], [6.361, 6.672, 22.629], [7.765, 1.353, 18.179], [9.855, 4.142, 22.428], [1.106, 5.557, 22.91], [2.744, 9.001, 20.394], [8.462, 0.382, 16.287], [2.856, 1.42, 22.627], [9.943, 9.774, 20.317], [4.605, 9.433, 24.395], [2.162, 1.427, 19.13], [8.102, 4.185, 24.382], [2.461, 8.332, 17.275], [4.439, 10.182, 20.712], [9.857, 2.891, 24.012], [2.856, 9.394, 22.44], [4.603, 4.188, 24.38], [1.107, 10.806, 22.923], [1.882, 7.01, 15.595], [5.983, 7.872, 19.64], [10.165, 5.936, 15.484], [4.929, 6.342, 19.06], [9.102, 8.292, 19.206], [8.108, 5.558, 22.913], [1.106, 6.992, 24.44], [2.611, 9.926, 18.555], [4.607, 1.749, 24.44], [6.353, 4.148, 22.426], [6.354, 9.395, 22.44], [1.243, 3.193, 19.474], [6.471, 4.685, 18.885], [1.107, 1.748, 24.441], [1.109, 4.186, 24.38], [9.641, 10.855, 18.616], [2.857, 8.139, 24.019], [3.851, 4.555, 18.535], [8.112, 6.992, 24.443], [9.856, 1.415, 22.632], [6.358, 1.42, 22.629], [3.23, 7.51, 19.05], [1.3, 5.515, 20.79], [8.131, 7.367, 13.069], [8.449, 3.115, 19.214], [9.858, 6.67, 22.625], [9.854, 9.391, 22.438], [4.606, 6.993, 24.439], [6.312, 9.774, 20.138], [8.105, 10.805, 22.925], [6.357, 2.896, 24.01], [5.272, 4.838, 15.713], [4.989, 2.813, 18.441], [2.632, 9.698, 15.716], [3.669, 2.415, 20.023], [2.857, 2.896, 24.009], [6.155, 1.417, 19.379], [2.855, 6.672, 22.624], [1.111, 1.712, 17.37], [0.553, 8.812, 17.152], [9.022, 9.2, 17.395], [8.107, 1.746, 24.445], [9.858, 8.138, 24.019], [1.107, 9.433, 24.395], [6.358, 8.141, 24.021], [4.396, 5.614, 20.784], [8.102, 9.432, 24.396], [8.105, 10.492, 20.816], [10.322, 10.491, 10.1], [1.035, 5.85, 16.172], [3.655, 1.68, 17.459], [4.912, 0.907, 11.973], [9.225, 9.87, 10.814], [5.26, 6.353, 15.639], [10.587, 3.661, 17.691], [7.883, 4.796, 14.301], [9.093, 8.405, 15.52], [7.182, 9.891, 18.217], [0.608, 8.901, 14.735], [6.8, 3.285, 15.07], [6.671, 6.92, 15.901], [7.974, 4.591, 19.264], [1.301, 10.786, 20.664], [1.518, 4.422, 16.051], [6.467, 2.459, 17.04], [2.836, 9.509, 11.736], [9.035, 0.153, 12.202], [0.88, 8.268, 20.425], [10.219, 6.498, 19.78], [8.9, 5.269, 18.214], [8.279, 5.36, 20.554], [9.426, 8.346, 11.073]]}, "notes_on_the_results": {"known_limit": "The melt's height was fixed by an assumed volume for each oxide, mostly near its crystal's, so the added thickness largely repeats that input, and says little about which volumes suit a glass. Also, the blank's own HfO₂ opens about two Si–O–Si bridges a cell, and leaves about four more oxygens on one Si, so a gain in bridges against the blank needn't mean that a layer makes any. "}, "run_times": ["melt and quench of 2 cells with the learned potential PET-MAD, 64 runs (168 atoms): 2,067 to 4,628 s each on 4 vCPUs (AMD EPYC, Intel Xeon).", "r²SCAN relaxation, 128 runs (168 atoms): 126 to 1,154 s each on 16 vCPUs (AMD EPYC, Intel Xeon).", "HSE06 single point, 4 runs (168 atoms): 426 to 1,003 s each on 16 vCPUs (AMD EPYC, Intel Xeon)."]}